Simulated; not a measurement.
{"formula": "BaCr4Sb2O12", "space_group": "I4/m", "property": "Mössbauer parameters", "of": {"nucleus": "121Sb"}, "method": {"name": "r²SCAN", "program": "dft", "known_error": "In our tests its isomer shifts missed 16 measured ones by 0.5 mm/s on average, and its quadrupole couplings missed 83 measured ones of various elements, three of them Sb's, by 10% in the median."}, "notes": ["The parameters are for atoms at rest. Velocities are for the γ ray of 37.13 keV. They are calculated without the U, on the structure and in the magnetic order that r²SCAN+U gave. The coupling is eQVzz, for the ground level's tabulated quadrupole moment Q of −543 mb (Stone, IAEA, INDC(NDS)-0833, 2021).", "The hyperfine field rests on the calculated magnetic order, leaves out its orbital and dipolar parts, and isn't given as a value. At Sb in Pd₂MnSb it was 15% too large (Phys. Rev. C 13, OSTI 7362589).", "The isomer shift is against InSb, from the density at the nucleus by a straight line that is fitted to the measured shifts of 16 sites. In our tests that line put InSb itself at +0.47 mm/s, and not at zero. How well it ranks similar crystals hasn't been tested.", "Spin–orbit coupling is left out, which can move the gradients at and beside Sb. In our tests it moved some heavy elements' by next to nothing, and Bi's in Bi₂Se₃ by over half.", "The gradients are those of the magnetic state, whose order, uneven filling of the orbitals or slight distortion can give a site a gradient or an asymmetry that the structure's symmetry forbids.", "The remaining notes are on the crystal's structure and ground state.", "In our tests on oxides, the gap in r²SCAN with a U missed measured ones by 0.5 eV on average, and was about as often too wide as too narrow.", "r²SCAN+U can choose the wrong magnetic order, or give one to a crystal that really has none."], "caution": "The crystal's structure or ground state is in some doubt; see the notes after the results.", "values": {"sites": {"Sb": {"isomer_shift_mm_per_s": 7.33, "quadrupole_coupling_mm_per_s": -2.16, "Vzz_1e21_V_per_m2": 4.93, "asymmetry": 0.3, "Vzz_axis": "at right angles to c", "contact_hyperfine_field_T": null}}}, "structure": {"cell": {"a": 10.101, "c": 9.059}, "sites": [["Ba", "4e", 0, 0, 0.2191], ["Cr", "16i", 0.1506, 0.3322, 0.1654], ["Sb", "8h", 0.1643, 0.6482, 0], ["O", "8h", 0.1528, 0.1969, 0], ["O", "8h", 0.1608, 0.4562, 0], ["O", "16i", 0.0424, 0.6681, 0.1682], ["O", "16i", 0.1529, 0.2014, 0.3345]], "relaxed_in": "r²SCAN+U (U = 1 eV on Cr)", "starting_structure": "a guess, made by putting other elements into another crystal's structure, and relaxing or resizing it with learned potentials"}, "ground_state": {"method": "r²SCAN+U", "program": "dft", "energy_above_hull_meV_per_atom": 0, "magnetic_order": "antiferromagnetic"}, "notes_on_the_results": {"notes": ["At Sb the calculation gives a contact hyperfine field of zero.", "By Löwdin's projections, Sb's valence shell holds 1.02 s and 1.77 p electrons, of which the p orbital along the axis of Vzz holds 0.58 electrons, and the two across it 0.60 each on average. These counts move charge from anions to cations, so they compare only between sites with like neighbours, and to about 0.03 electron. In our tests an imbalance of under 0.2 electron followed the gradient poorly. In a few test crystals an s electron was worth about −19 mm/s of shift, and a p electron +1.", "The remaining notes are on the crystal's structure and ground state.", "In rougher runs, whose k-points may differ, another magnetic order lies only 2.0 meV per Cr above the one that is given, and has a gap in r²SCAN+U that is about 0.4 eV narrower."]}, "run_times": {"this_property": ["r²SCAN single point, 2 runs (76 atoms, spin-polarised): 23 s (3×3×3 k-mesh) and 68 s (54 k-points) on 16 vCPUs (AMD EPYC).", "r²SCAN single point with electric field gradients (76 atoms, 54 k-points, spin-polarised): 2.1 min on 16 vCPUs (AMD EPYC).", "r²SCAN single point (76 atoms, 54 k-points, spin-polarised): 2.5 min on 16 vCPUs (AMD EPYC).", "Together these used 99 vCPU-minutes."]}}